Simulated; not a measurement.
{"formula": "LaTiAsO", "space_group": "P4/nmm", "property": "optical response and colour of a metal", "method": {"name": "r²SCAN", "program": "dft", "known_error": "In our tests on 21 metals, its reflectance near 633 nm missed the measured one by 4 percentage points in the median, but by 19 to 28 in copper, TiN and AuAl₂, and in an earlier test by 38 in VN."}, "notes": ["The spectrum is that of independent particles, without local fields or spin–orbit coupling. The free electrons' damping isn't calculated, but taken as 0.1 eV. The transitions between bands are smeared by 0.1 eV, and their lifetimes, which would smooth peaks and dips, are left out.", "A reflectance is a flat surface's at normal incidence, and the colour is that of its mirror reflection in daylight. They and ε are means over polarisations. The film is free-standing and has that mean ε, and the sunlight is AM1.5G. The sphere is far smaller than the wavelength, and a value for a range is a mean over photon energy. The dip is the lowest clear local minimum from 390 to 750 nm, and its place is only rough.", "r²SCAN misplaces the f levels of La, so the transitions from or to them are unreliable.", "The lowest plasmon is taken as the first energy at which ε₁ rises through zero with an ε₂ under 2, or under 5 if that zero is sharp. The strongest peak of energy loss can lie far higher."], "structure": {"origin_choice": 2, "cell": {"a": 4.141, "c": 9.151}, "sites": [["La", "2c", 0.25, 0.25, 0.3702], ["Ti", "2a", 0.75, 0.25, 0], ["As", "2c", 0.25, 0.25, 0.8342], ["O", "2b", 0.75, 0.25, 0.5]], "relaxed_in": "r²SCAN", "starting_structure": "a calculated one from the Open Quantum Materials Database"}, "values": {"unscreened_plasma_energy_of_free_electrons_eV": 2.88, "least_unscreened_plasma_energy_over_polarisations_eV": 0.35, "polarisation_of_plasmon_and_onset": "across c", "lowest_plasmon_eV": 1.13, "interband_onset_eV": null, "width_of_clear_window_above_plasmon_eV": 0.0, "reflectance_percent": {"450 nm": 32, "550 nm": 27, "633 nm": 21, "650 nm": 22}, "permittivity_at_633_nm": {"ε1": 5.8, "ε2": 3.0}, "dip_in_reflectance": {"wavelength_nm": 630, "reflectance_percent": 21}, "interband_ε2": {"0.5 eV": 13, "0.75 eV": 4.9, "1 eV": 0.88, "1.25 eV": 2.5, "1.5 eV": 3.3, "2 eV": 2.7, "3 eV": 7.3, "5 eV": 6.0}, "colour_CIELAB": {"L*": 58, "a*": -3, "b*": -7, "C*": 8}, "sunlight_absorbed_by_an_opaque_piece_percent": 69, "daylight_through_a_10_nm_film_percent": 63, "width_of_hyperbolic_range_eV": 0.49, "absorption_of_a_small_sphere_in_water_um2_per_um3": {"400 to 700 nm": 9.3, "700 to 1350 nm": 11}, "mean_interband_ε2_from_800_to_2500_nm": 4.5}, "ground_state": {"method": "r²SCAN", "program": "dft", "energy_above_hull_meV_per_atom": 68, "magnetic_order": "none"}, "notes_on_the_results": {"notes": ["The free electrons' plasma energy is 2.88 eV (3.5 across c and 0.3 along c). The plasmon is given for light polarised across c, where the crystal conducts best. With the transitions between bands, the lowest plasmon lies at 1.13 eV, where that polarisation's ε₁ rises through zero and ε₂, with the free electrons' part, is 2.7. With such a loss a zero counts only if its width is under a fifth of its energy, and this one's width is 0.18 eV, which depends on the assumed damping. By axis, the lowest plasmons are: 1.13 eV across c and 7.79 eV along c.", "Up to 8 eV, the mean ε₂ of the transitions between bands has 6 peaks, of which the lowest in energy and the most prominent are 15 at 0.6 eV, 7.3 at 3.0 eV, 9.0 at 4.6 eV and 9.3 at 5.8 eV. For light polarised across c, the ε₂ of the transitions between bands is already over 1 at 0.3 eV, the lowest energy that is looked at, so no onset is given. It is over 1 at the plasmon, so no clear window, in which it would stay under 1, opens there.", "At 633 nm, depending on the polarisation, it reflects 19% across c and 25% along c, a contrast of 5 points by the unrounded values.", "Between 0.5 and 5 eV, a small sphere of it in water absorbs with its most prominent peak at 1.04 eV, where its cross-section for each volume is 32 μm² per μm³ and ε is −3.2 + 2.3i for the polarisation that absorbs most. By 5 eV that cross-section has risen further, to 42. The sphere's plasmon needs ε₁ near −3.5 and a small ε₂.", "From 0.57 eV to 1.06 eV the crystal is hyperbolic: ε₁ is negative for one polarisation and positive for another, and in both larger in size than ε₂. The loss matters least at 0.88 eV, where ε is −11 + 4.2i across c and 7.3 + 0.31i along c. Its lower end is set by the negative ε₁, and just beyond it ε is −28 + 28i across c. Its upper end is set by the negative ε₁, and just beyond it ε is −2.0 + 2.3i across c."]}, "run_times": {"this_property": ["r²SCAN single point with independent-particle optics (8 atoms, 384 k-points, 192-point k-mesh for the optics, 126 bands, k·p interpolation between the k-points): 40 s on 4 vCPUs (AMD EPYC)."]}}